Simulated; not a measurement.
{"formula": "La3Al5S12", "space_group": "Ia-3d", "property": "band gap", "method": {"name": "HSE06, without phonons or spin–orbit coupling, but for the values that name the coupling", "program": "dft", "known_error": "In our tests on 150 semiconductors to which it gave 1 to 4 eV, HSE06 missed the measured gap by 0.3 eV on average, and was up to about 1 eV too narrow in ionic ones."}, "values": {"band_gap_eV": 2.95, "gap_type": "direct", "valence_top_at": "Γ", "conduction_bottom_at": "Γ", "least_direct_gap_eV": 2.95, "band_gap_with_spin_orbit_eV": 2.92}, "structure": {"cell": {"a": 15.182}, "sites": [["La", "24c", 0.125, 0, 0.25], ["Al", "16a", 0, 0, 0], ["Al", "24d", 0.375, 0, 0.25], ["S", "96h", 0.0315, 0.0538, 0.6475]], "relaxed_in": "r²SCAN", "starting_structure": "a calculated one from the Open Quantum Materials Database"}, "ground_state": {"method": "r²SCAN", "program": "dft", "energy_above_hull_meV_per_atom": 0, "band_gap_eV": 2.44, "magnetic_order": "none"}, "notes_on_the_results": {"notes": ["The gap with spin–orbit coupling is HSE06's, less the 0.03 eV that the coupling takes from the gap in r²SCAN on this structure."]}, "run_times": {"this_property": ["HSE06 single point (80 atoms, 2×2×2 k-mesh): 60 s on 32 vCPUs (Intel Xeon).", "r²SCAN+SOC single point with band energies (80 atoms, 2×2×2 k-mesh, with a search for the band edges over many further k-points): 2.1 min on 16 vCPUs (Intel Xeon).", "Together these used 66 vCPU-minutes.", "Of these, the runs added for a study of the band edges with spin–orbit coupling (methods run: r²SCAN+SOC) used 34 vCPU-minutes.", "A calculation may also rest on runs that weren't added for it."]}}